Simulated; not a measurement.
{"formula": "Mg2InSi", "space_group": "P2_1/m", "property": "optical response and colour of a metal", "method": {"name": "r²SCAN", "program": "dft", "known_error": "In our tests on 21 metals, its reflectance near 633 nm missed the measured one by 4 percentage points in the median, but by 19 to 28 in copper, TiN and AuAl₂, and in an earlier test by 38 in VN."}, "notes": ["The spectrum is that of independent particles, without local fields or spin–orbit coupling. The free electrons' damping isn't calculated, but taken as 0.1 eV. The transitions between bands are smeared by 0.1 eV, and their lifetimes, which would smooth peaks and dips, are left out.", "A reflectance is a flat surface's at normal incidence, and the colour is that of its mirror reflection in daylight. They and ε are means over polarisations. The film is free-standing and has that mean ε, and the sunlight is AM1.5G. The sphere is far smaller than the wavelength, and a value for a range is a mean over photon energy. The dip is the lowest clear local minimum from 390 to 750 nm, and its place is only rough.", "The lowest plasmon is taken as the first energy at which ε₁ rises through zero with an ε₂ under 2, or under 5 if that zero is sharp. The strongest peak of energy loss can lie far higher. Over 8 eV ε₁ often grazes zero, so the plasmon can be many eV wide, and another zero could have counted. Its energy hasn't been tested against measurement."], "caution": "The crystal's structure or ground state is in some doubt; see the notes after the results.", "structure": {"cell": {"a": 5.856, "b": 4.085, "c": 7.211, "beta": 102.79}, "sites": [["Mg", "2e", 0.1034, 0.25, 0.3832], ["Mg", "2e", 0.7518, 0.25, 0.9304], ["In", "2e", 0.5726, 0.25, 0.3343], ["Si", "2e", 0.183, 0.25, 0.7973]], "relaxed_in": "r²SCAN", "starting_structure": "a guess, made by putting other elements into a known structure and scaling its cell"}, "values": {"unscreened_plasma_energy_of_free_electrons_eV": 5.1, "least_unscreened_plasma_energy_over_polarisations_eV": 4.61, "polarisation_of_plasmon_and_onset": "in the direction in which the crystal conducts best", "lowest_plasmon_eV": 12.94, "interband_onset_eV": null, "reflectance_percent": {"450 nm": 68, "550 nm": 64, "633 nm": 59, "650 nm": 58}, "permittivity_at_633_nm": {"ε1": 4.3, "ε2": 33}, "dip_in_reflectance": {"wavelength_nm": 690, "reflectance_percent": 58}, "interband_ε2": {"0.5 eV": 30, "0.75 eV": 27, "1 eV": 34, "1.25 eV": 34, "1.5 eV": 28, "2 eV": 34, "3 eV": 19, "5 eV": 3.7}, "colour_CIELAB": {"L*": 84, "a*": -3, "b*": -4, "C*": 5}, "sunlight_absorbed_by_an_opaque_piece_percent": 36, "daylight_through_a_10_nm_film_percent": 11, "width_of_hyperbolic_range_eV": 0.0, "absorption_of_a_small_sphere_in_water_um2_per_um3": {"400 to 700 nm": 8.8, "700 to 1350 nm": 4.3}, "mean_interband_ε2_from_800_to_2500_nm": 31}, "ground_state": {"method": "r²SCAN", "program": "dft", "energy_above_hull_meV_per_atom": 133, "magnetic_order": "none"}, "notes_on_the_results": {"notes": ["The free electrons' plasma energy is 5.10 eV (5.3 along b, 5.3 nearly perpendicular to the ab plane and 4.6 at 8° from a). The plasmon is given for light polarised in the direction in which the crystal conducts best. That polarisation's ε₁ first rises through zero at 0.89 eV, but with an ε₂ of 24 that is too damped to count as a plasmon. The lowest zero that is sharp, or has little loss, is the plasmon at 12.94 eV.", "Up to 8 eV, the mean ε₂ of the transitions between bands has local peaks of 38 at 1.1 eV and 37 at 2.2 eV. For light polarised in the direction in which the crystal conducts best, the ε₂ of the transitions between bands is already over 1 at 0.3 eV, the lowest energy that is looked at, so no onset is given. A clear window, in which it stays under 1 just above the plasmon, is looked for only where the plasmon lies under 5 eV.", "At 633 nm, by axis, ε is 1.2 + 33i perpendicular to the bc plane, 3.6 + 30i along c and 8.1 + 37i along b. Depending on the polarisation, the reflectance runs from 51 to 64%, a contrast of 13 points.", "The absorption of a small sphere of it in water has no strong, clear peak between 0.5 and 5 eV, but rises to 67 μm² per μm³ by 5 eV. The sphere's plasmon needs ε₁ near −3.5 and a small ε₂.", "From 0.79 eV to 1.81 eV, ε₁ is negative for one polarisation and positive for another, and that is the widest of several such stretches. But to count as hyperbolic it has to be larger in size than ε₂ in both, and no such range is 0.05 eV wide. Within that stretch it comes nearest at 1.58 eV, where ε is −6.7 + 20i at 43° from c and 10 + 32i along b.", "The remaining notes are on the crystal's structure and ground state.", "The crystal's relaxation moved far from the starting structure."]}, "run_times": {"this_property": ["r²SCAN single point with independent-particle optics (8 atoms, 360 k-points, 180-point k-mesh for the optics, 89 bands, k·p interpolation between the k-points): 74 s on 4 vCPUs (AMD EPYC)."]}}